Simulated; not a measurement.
{"formula": "ICl3", "space_group": "P2_1/c", "property": "point defect", "of": {"defect": "Cl vacancy", "site": ["Cl", "4e", 0.2936, 0.0775, 0.3212]}, "method": {"name": "DD-RSH-CAM supercell at one k-point, with the atoms held where r²SCAN+rVV10 left them after a search in PBEsol, and corrected for its size", "program": "VASP 6.6.1, with our DFT code for the band gap and the permittivities, and pydefect 0.10.1 for the correction", "known_error": "Seven anion vacancies' levels were 0.2 eV from measured ones on average."}, "notes": ["The remaining notes are on the crystal's structure and ground state.", "The gap of a halide in r²SCAN+rVV10 is typically 25 to 35% too narrow, by our tests."], "caution": "Some of these results are doubtful; see the notes after them.", "values": {"host_band_gap_eV": 3.92, "stable_charges": [1, 0, -1], "transition_levels": [{"charges": "+1/0", "above_valence_band_eV": 1.62, "below_conduction_band_eV": 2.3}, {"charges": "0/-1", "above_valence_band_eV": 2.18, "below_conduction_band_eV": 1.74}]}, "structure": {"cell": {"a": 5.685, "b": 12.338, "c": 7.247, "beta": 108.73}, "sites": [["I", "4e", 0.0509, 0.1597, 0.0186], ["Cl", "4e", 0.2517, 0.7474, 0.3042], ["Cl", "4e", 0.2936, 0.0775, 0.3212], ["Cl", "4e", 0.2935, 0.0869, 0.8313]], "relaxed_in": "r²SCAN+rVV10", "starting_structure": "a guess, made by putting other elements into another crystal's structure, and relaxing or resizing it with learned potentials"}, "ground_state": {"method": "r²SCAN+rVV10", "program": "our DFT code", "energy_above_hull_meV_per_atom": 0, "magnetic_order": "none"}, "notes_on_the_results": {"notes": ["Charges from +1 to −1 were calculated, in a supercell of 48 atoms whose images lie 10.5 Å apart. There, at one mean-value k-point, away from Γ, VASP relaxed seven defect structures with PBEsol, and then, with r²SCAN+rVV10, the best at each charge that the defect held. A relaxation stops, often at its first step in the second functional, once it is predicted to gain under 4 meV more in the first or 8 meV in the second, and that gain is counted. One that runs out of steps may have up to 50 meV left. The size correction (after Kumagai and Oba) uses a static permittivity of 4.5 to 11.6 by axis. Of three sites it is on the one that is lowest at a charge of +1, by 0.08 and 0.23 eV in PBEsol. Its other charges were started only there, and on another site its levels may differ.", "VASP then ran DD-RSH-CAM on three of the defect's structures and on the perfect cell, with the atoms held. Those are the states that were stable in r²SCAN or might become so, and the hybrid hasn't tested any other charge. The valence-band top is the perfect cell's highest level, moved by r²SCAN's step from its k-point to the true top, and the gap of 3.9 eV is DD-RSH-CAM's by our DFT code. These values leave out spin–orbit coupling, which narrows the ground state's gap by 0.02 eV. DD-RSH-CAM's share of exact exchange falls from 100% at short range to 24% at long range, which is the inverse of the crystal's electronic permittivity, and is half way between at 0.4 Å.", "As the Fermi level rises through the gap, the defect's charge goes from +1 to 0, then −1. (+1/0) lies 1.62 eV above the valence-band top and 2.30 eV below the conduction-band bottom. (0/−1) lies 2.18 eV above the valence-band top and 1.74 eV below the conduction-band bottom.", "Counting from the valence-band top, the study from r²SCAN+rVV10's energies, in HSE06's gap of 2.9 eV, has (+1/0) at 0.81 eV; (0/−1) at 1.57 eV. That puts (+1/0) 2.08 eV and (0/−1) 1.32 eV below HSE06's conduction-band bottom.", "At a charge of +1, its nearest I (at first 2.41 Å away) moves about 0.3 Å outwards. At a charge of 0, with one unpaired electron and 88% of the atoms' spin on one I and one Cl, its nearest I (at first 2.41 Å away) moves about 0.1 Å inwards. At a charge of −1, its nearest I (at first 2.41 Å away) moves about 0.4 Å inwards.", "At a charge of +1, DD-RSH-CAM leaves a force of 1.2 eV/Å, net of any in the perfect cell, on an atom, so that state might gain up to some tenths of an eV by relaxing."]}, "run_times": {"this_property": ["Our DFT code, r²SCAN DFPT permittivity and Born charges with their ground state (16 atoms, 40 k-points, further k-points of its own for the field's response): 2.0 min on 16 vCPUs (Intel Xeon).", "Our DFT code, RPA@r²SCAN dielectric matrix at one q-point with its ground state (16 atoms, 2 k-points, 2,008 empty bands, 150 eV screening cutoff): 2.5 min on 16 vCPUs (Intel Xeon).", "Our DFT code, DD-RSH-CAM single point (16 atoms, 24 k-points): 48 s on 32 vCPUs (AMD EPYC).", "Our DFT code, DD-RSH-CAM's screened stand-in single point with band energies (16 atoms, 24 k-points, bands at 4 k-points): 97 s on 32 vCPUs (Intel Xeon).", "Our DFT code, r²SCAN single point (16 atoms, 24 k-points): 18 s on 4 vCPUs (Intel Xeon).", "Our DFT code, r²SCAN single point (16 atoms, 90 k-points): 13 s on 16 vCPUs (Intel Xeon).", "Our DFT code, r²SCAN single point with band energies, 4 runs (16 atoms, 24 k-points): from 7 s (bands at 42 k-points) to 12 s (bands at 72 k-points) on 16 vCPUs (Intel Xeon), summing to 37 s.", "Our DFT code, r²SCAN single point with band energies, 3 runs (16 atoms): from 28 s to 29 s (both of those: 24 k-points, bands at 15 k-points) on 4 vCPUs (Intel Xeon), summing to 85 s.", "Our DFT code, HSE06 single point with band energies (16 atoms, 24 k-points, bands at 4 k-points): 95 s on 32 vCPUs (Intel Xeon).", "Our DFT code, r²SCAN DFPT Γ-point phonons, permittivity and Born charges with their ground state (16 atoms, 40 k-points, further k-points of its own for the field's response): 80 s on 16 vCPUs (Intel Xeon).", "pydefect, finite-size charge corrections, 8 runs: 2 to 3 s each on 4 vCPUs (AMD EPYC), summing to 20 s.", "Its runs, timed or not, include those on the perfect crystal, and the semilocal search for the defect's structures."]}}